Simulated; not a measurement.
{"formula": "CuCoCl3", "space_group": "C2/m", "property": "refractive index and optical absorption", "method": {"name": "r²SCAN+U+rVV10 by independent particles, moved to HSE06's gap, without excitons, local fields, phonons or spin–orbit coupling", "program": "dft", "known_error": "We have no test on magnets, and in our tests on 54 other crystals with direct gaps over 1.2 eV, it missed the refractive index measured below the gap by 3% on average."}, "notes": ["The onsets share the error of HSE06's gap. In our tests on 44 magnetic insulators of 3d metals, HSE06 missed the measured gap, mostly an edge of absorption, by 0.7 eV on average, and was usually too wide.", "The remaining notes are on the crystal's structure and ground state.", "r²SCAN binds monovalent Cu in halides too weakly against divalent Cu and the metal, by 0.3 to 0.5 eV for each Cu atom in our tests against measurement. So it makes the real CuCl, CuBr and CuI unstable, and halides with less Cu too stable.", "In our tests on five chlorides and bromides, the gap in r²SCAN with a U was up to 1.5 eV too narrow.", "r²SCAN+U+rVV10 can choose the wrong magnetic order, or give one to a crystal that really has none."], "caution": "Some of these results are doubtful; see the notes after them.", "structure": {"cell": {"a": 13.843, "b": 3.706, "c": 8.926, "beta": 98.21}, "sites": [["Cu", "4i", 0.1392, 0, 0.256], ["Co", "4i", 0.3906, 0, 0.1768], ["Cl", "4i", 0.1334, 0, 0.9797], ["Cl", "4i", 0.2946, 0, 0.3555], ["Cl", "4i", 0.4521, 0, 0.7052]], "relaxed_in": "r²SCAN+U+rVV10 (U = 2.3 eV on Co)", "starting_structure": "a calculated one from the Alexandria database"}, "values": {"refractive_index_at_long_wavelengths": 1.9, "electronic_permittivity": 3.62, "refractive_index_at_589_nm": 2.0, "refractive_index_at_589_nm_by_polarisation": {"along b": 1.92, "perpendicular to the ab plane": 1.96, "along a": 2.11}, "birefringence_at_long_wavelengths": 0.128, "birefringence_at_589_nm": 0.195, "abbe_number": 8.6, "onset_of_direct_absorption_at_1_per_μm_eV": 2.77, "onset_above_band_gap_eV": 0.1, "onset_of_direct_absorption_at_10_per_μm_eV": 3.17, "direct_absorption_at_589_nm_per_μm": 0, "efficiency_of_an_ideal_solar_cell_0.5_μm_thick_by_direct_absorption_percent": 6.9}, "ground_state": {"method": "r²SCAN+U+rVV10", "program": "dft", "energy_above_hull_meV_per_atom": 88, "magnetic_order": "antiferromagnetic"}, "notes_on_the_results": {"notes": ["Every transition is moved up by 1.49 eV, which makes the least direct gap 2.76 eV, as in HSE06. The band gap in HSE06 is 2.68 eV, and without phonons nothing is absorbed between the two.", "The transition across r²SCAN+U+rVV10's least direct gap is weak: its Kane energy 2|p|²/m is 0.02 eV, as a mean over polarisations. That is summed over the 2 transitions within about 0.03 eV of the lowest. No transition at that point up to 3.0 eV higher has a mean Kane energy of 1 eV.", "Some polarisation reaches 1 per μm at 2.76 eV, and at 3.10 eV all of them do, a spread of 0.34 eV. The first polarisation lies along b and the last at 9° from c, 83° apart.", "Up to 10 eV, the mean ε₂, smoothed by 0.1 eV, has peaks of 3.6 at 3.5 eV, 2.0 at 7.1 eV and 2.4 at 8.1 eV.", "Sunlight (AM1.5G) offers 4.2 mA/cm² above the band gap of 2.68 eV, of which a film 500 nm thick on a mirror, with no reflection at its front, absorbs 3.2 by direct transitions. With only the radiative loss of a perfect absorber with that gap, a film's efficiency would be 6.9%. That is as uncertain as the absorption near the edge.", "The shift exceeds the gap that it corrects, so the strength of the absorption near the edge is uncertain. Where that absorption is strong, the index is uncertain too, even at long wavelengths. In a magnet one shift for all transitions is crude, and those within an ion's own shell, which colour many such crystals, are missing. Its magnetic order, with its orbitals, has less symmetry than the given structure, and so adds to any difference between polarisations. Domains, or warmth, would average that part out. Local fields would lower the index and the absorption most for light polarised perpendicular to its layers. In our tests on four layered semiconductors, that index less the one within the layers was 0.2 to 0.6 too high, so a large birefringence may be half the real one, and a small one many times too small or of the wrong sign."]}, "run_times": {"this_property": ["HSE06 single point with band energies (20 atoms, 18 k-points, bands at 7 k-points, spin-polarised): 2.3 min on 16 vCPUs (Intel Xeon).", "r²SCAN+U+rVV10 single point with independent-particle optics (20 atoms, 120 k-points, 60-point k-mesh for the optics, 219 bands, k·p interpolation between the k-points, spin-polarised): 3.5 min on 16 vCPUs (Intel Xeon).", "r²SCAN+U+rVV10 single point with independent-particle optics (20 atoms, 120 k-points, 1 k-point for the optics, 49 empty bands, spin-polarised): 98 s on 16 vCPUs (Intel Xeon).", "Together these used 2.0 vCPU-hours."]}}